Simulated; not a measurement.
{"formula": "K2ZnCr2O8·2H2O", "space_group": "C2/c", "property": "band gap", "method": {"name": "HSE06, without phonons or spin–orbit coupling, but for the values that name the coupling", "program": "dft", "known_error": "We have no test on chromates, and in our tests on 35 oxides of other early transition metals with wide gaps, HSE06 lay 1.0 eV above the measured edge of absorption on average."}, "notes": ["The chromate ion also absorbs light below this gap, by an excitation within the ion, so the gap is no edge of absorption.", "Coordinates of k are in the reciprocal axes of the conventional cell."], "structure": {"cell": {"a": 14.933, "b": 5.625, "c": 12.317, "beta": 116.87}, "sites": [["K", "8f", 0.1338, 0.1709, 0.0497], ["Zn", "4e", 0, 0.1486, 0.25], ["Cr", "8f", 0.1117, 0.3484, 0.7118], ["O", "8f", 0.0373, 0.4187, 0.1589], ["O", "8f", 0.0457, 0.0982, 0.6626], ["O", "8f", 0.1465, 0.1709, 0.3946], ["O", "8f", 0.1646, 0.3552, 0.86], ["O", "8f", 0.1973, 0.3623, 0.6645], ["H", "8f", 0.1545, 0.3432, 0.4065], ["H", "8f", 0.1979, 0.1312, 0.3685]], "relaxed_in": "r²SCAN", "starting_structure": "a calculated one from the Materials Project"}, "values": {"band_gap_eV": 4.16, "gap_type": "indirect", "valence_top_at": "Γ", "conduction_bottom_at": "zone-boundary point k = (0.5, 0.5, −0.5)", "least_direct_gap_eV": 4.24, "least_direct_gap_at": "Γ", "band_gap_with_spin_orbit_eV": 4.16}, "ground_state": {"method": "r²SCAN", "program": "dft", "energy_above_hull_meV_per_atom": 0, "band_gap_eV": 2.96, "magnetic_order": "none"}, "notes_on_the_results": {"notes": ["Spin–orbit coupling doesn't change the gap in r²SCAN on this structure, and so is taken not to change HSE06's."]}, "run_times": {"this_property": ["HSE06 single point with band energies (38 atoms, 24 k-points, bands at 4 k-points): 61 s on 16 vCPUs (AMD EPYC).", "r²SCAN+SOC single point with band energies (38 atoms, 24 k-points, with a search for the band edges over many further k-points): 32 s on 16 vCPUs (AMD EPYC).", "Together these used 25 vCPU-minutes.", "Of these, the runs added for a study of the band edges with spin–orbit coupling (methods run: r²SCAN+SOC) used 8.5 vCPU-minutes.", "A calculation may also rest on runs that weren't added for it."]}}